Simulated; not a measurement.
{"formula": "C16H14O6Zn", "space_group": "P2_1", "property": "spin–orbit splittings at the band edges", "method": {"name": "r²SCAN with spin–orbit coupling", "program": "dft", "known_error": "In our tests on 11 semiconductors with no atom heavier than tellurium, r²SCAN's split-off energies were typically 5% under the measured ones (in Carrier and Wei, arXiv:cond-mat/0403409), while its gaps are usually too narrow, and its spin splittings have had only one test against measurement (Sakano et al., arXiv:1205.3005)."}, "notes": ["The bands, and so the gap, were made self-consistent with spin–orbit coupling, with no atom moved.", "Coordinates of k are in the reciprocal axes of the conventional cell.", "The remaining notes are on the crystal's structure and ground state.", "The gap in r²SCAN+rVV10 is typically 20 to 30% too narrow, by our tests."], "values": {"r²SCAN_gap_without_the_coupling_eV": 2.81, "r²SCAN_gap_with_the_coupling_eV": 2.81, "valence_top_at": "zone-boundary point k = (0.5, 0, −0.5)", "conduction_bottom_at": "near k = (0.33, 0, 0)", "valence_spin_splitting_meV": 0, "valence_spin_splitting_coefficient_α_eV_Å": "under 0.05", "conduction_spin_splitting_meV": 0}, "structure": {"cell": {"a": 5.438, "b": 7.785, "c": 15.788, "beta": 97.69}, "sites": [["Zn", "2a", 0.0051, -0.007, 0.074], ["H", "2a", 0.0303, 0.3519, 0.5915], ["H", "2a", 0.1311, 0.8387, 0.5276], ["H", "2a", 0.2198, 0.6695, 0.2507], ["H", "2a", 0.2183, 0.1991, 0.9318], ["H", "2a", 0.1666, 0.1518, 0.3469], ["H", "2a", 0.2413, 0.7537, 0.8087], ["H", "2a", 0.2547, 0.3473, 0.7356], ["H", "2a", 0.3407, 0.8379, 0.6731], ["H", "2a", 0.3898, 0.3412, 0.8936], ["H", "2a", 0.3394, 0.2888, 0.0978], ["H", "2a", 0.4323, 0.6727, 0.3969], ["H", "2a", 0.3468, 0.3835, 0.2003], ["H", "2a", 0.3846, 0.1558, 0.492], ["H", "2a", 0.373, 0.514, 0.1094], ["C", "2a", 0.0497, 0.9126, 0.5749], ["C", "2a", 0.0727, 0.0044, 0.7211], ["C", "2a", 0.1706, 0.9108, 0.6581], ["C", "2a", 0.1446, 0.5988, 0.3005], ["C", "2a", 0.1708, 0.5048, 0.4484], ["C", "2a", 0.2014, 0.8557, 0.9318], ["C", "2a", 0.2063, 0.4182, 0.6032], ["C", "2a", 0.2635, 0.5984, 0.3835], ["C", "2a", 0.2978, 0.8688, 0.8457], ["C", "2a", 0.3027, 0.5036, 0.5364], ["C", "2a", 0.2934, 0.9892, 0.2105], ["C", "2a", 0.3324, 0.4153, 0.6855], ["C", "2a", 0.3429, 0.0865, 0.3612], ["C", "2a", 0.4395, 0.9986, 0.2959], ["C", "2a", 0.4223, 0.3904, 0.1399], ["C", "2a", 0.4685, 0.0881, 0.4433], ["O", "2a", 0.0871, 0.0683, 0.197], ["O", "2a", 0.1596, 0.9965, 0.9679], ["O", "2a", 0.1749, 0.7126, 0.9654], ["O", "2a", 0.1803, 0.0172, 0.8036], ["O", "2a", 0.2584, 0.3222, 0.9302], ["O", "2a", 0.3641, 0.9013, 0.1506]], "relaxed_in": "r²SCAN+rVV10", "starting_structure": "a measured one from the Crystallography Open Database"}, "ground_state": {"method": "r²SCAN+rVV10", "program": "dft", "energy_above_hull_meV_per_atom": 160, "magnetic_order": "none"}, "notes_on_the_results": {"notes": ["Without the coupling, neither edge is a threefold level that lies clear of the other bands, so no split-off energy is given.", "Spins at the valence edge: the band's two branches lie within 1 meV of each other. Near the zone-boundary point k = (0.5, 0, −0.5) they have no splitting that is linear in k, or one with a coefficient under 0.05 eV Å.", "Spins at the conduction edge: the band's two branches lie within 1 meV of each other. The edge lies 0.194 Å⁻¹ from the zone-boundary point k = (0.5, 0, 0), where time reversal makes them meet, and 35 meV lower than the band there. That is more than the splitting, so the edge has been moved by something else, and no linear coefficient describes it.", "The remaining notes are on the crystal's structure and ground state.", "Its volume ends 6% smaller than in the measured structure from which it began. The calculation leaves out thermal and zero-point expansion."]}, "run_times": {"this_property": ["r²SCAN single point, 2 runs (74 atoms): 13 s (16 k-points) and 39 s (72 k-points) on 16 vCPUs (AMD EPYC).", "r²SCAN single point with band energies, 3 runs (74 atoms, 16 k-points): from 20 s (bands at 11 k-points) to 43 s (bands at 61 k-points) on 16 vCPUs (AMD EPYC), summing to 92 s.", "r²SCAN+SOC single point with band energies (74 atoms, 16 k-points, with a search for the band edges over many further k-points): 3.6 min on 16 vCPUs (AMD EPYC).", "Together these used 96 vCPU-minutes."]}}